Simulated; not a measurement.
{"formula": "C10H12Cl2CuN4O2", "space_group": "P-1", "property": "relaxed structure and formation energy", "method": {"name": "r²SCAN+rVV10", "program": "dft", "known_error": "On molecular and organic crystals with hydrogen in our tests, none with a Hubbard U, it put 14 formation energies 0.1 eV per atom below their measured enthalpies, and made volumes 5% too small, on average. Its competing phases and elements may have used any of our builds. Put on one zero, their energies agreed within 0.13 meV per atom in nine of ten, but about one magnetic run in fifty ended in another state."}, "notes": ["The hull is built from a list of measured and predicted phases of these elements, in the same method. Most of those were relaxed by a learned potential and then loosely by DFT, which in a few left the potential's cell as it was.", "In our tests the cohesive energies of 22 transition metals missed by 0.4 eV per atom on average, and a compound carries its elements' errors in proportion.", "The formation energy leaves out zero-point energy, which matters with so much hydrogen.", "The cohesive energy is relative to free atoms, and not to free molecules.", "An organic compound can lie far above the hull and still keep, since its bonds change only over high barriers.", "The groups are judged by their atoms' distances, and leave out bonds to metals.", "A label such as C1 counts that element's sites, in the structure's order.", "The formation energy is relative to fcc Cu, graphite, O₂ molecules, N₂ molecules, H₂ molecules and Cl₂ molecules.", "Our list of phases has no other structure of this formula, so none was compared.", "r²SCAN binds monovalent Cu in oxides too weakly against divalent Cu and the metal, by about 0.1 eV for each Cu atom in our test against measurement. So it makes Cu₂O unstable against CuO and Cu, though the real one is stable. r²SCAN binds monovalent Cu in halides too weakly against divalent Cu and the metal, by 0.3 to 0.5 eV for each Cu atom in our tests against measurement. So it makes the real CuCl, CuBr and CuI unstable, and halides with less Cu too stable.", "Without a U, the gap in r²SCAN+rVV10 of a compound with moments on an open d shell can be several times too narrow.", "r²SCAN+rVV10 can choose the wrong magnetic order, or give one to a crystal that really has none."], "caution": "Some of these results are doubtful; see the notes after them.", "values": {"formation_energy_eV_per_atom": -0.232, "energy_above_hull_meV_per_atom": 263, "cohesive_energy_eV_per_atom": 4.64, "band_gap_eV": 1.25, "gap_is_direct": false, "least_direct_gap_eV": 1.3, "density_g_per_cm3": 1.83, "volume_Å3_per_atom": 10.36, "magnetic_order": "antiferromagnetic", "kind_of_order_is_decided_in_this_method": false, "net_moment_μB_per_formula_unit": 0.0, "covalent_groups_of_non_metals_per_formula_unit": {"C10H8N4": 1, "H2O": 2}, "dimensions_of_bonding": 0, "is_polar": false, "nearest_neighbours_Å": {"O–H": 0.98, "C–H": 1.08, "N–N": 1.26, "C–N": 1.33, "Cu–O": 1.95, "H–Cl": 2.15, "Cu–Cl": 2.27}, "neighbours": {"Cu": "1 O at 1.95 Å, 2 N at 1.97 and 2.08 Å and 2 Cl at 2.27 and 2.48 Å [CuON₂Cl₂ square pyramid]", "C1 and C6": "1 H at 1.08 to 1.09 Å, 1 N at 1.33 Å and 1 C at 1.39 Å (N–C–C 122°)", "C2, C4, C5, C8, C9 and C10": "1 H at 1.08 to 1.09 Å and 2 C at 1.39 Å (C–C–C 117 to 120°)", "C3 and C7": "2 N at 1.33 to 1.42 Å and 1 C at 1.39 Å", "O1": "2 H at 0.99 and 1.00 Å (108° apart) and 1 Cu at 1.95 Å", "O2": "2 H at 0.98 Å (103° apart)", "N1": "2 C at 1.33 Å (119° apart)", "N2": "1 N at 1.26 Å, 1 C at 1.42 Å (N–N–C 115°) and 1 Cu at 2.08 Å", "N3": "2 C at 1.33 and 1.35 Å (118° apart) and 1 Cu at 1.97 Å", "N4": "1 N at 1.26 Å and 1 C at 1.38 Å (N–N–C 114°)", "H1": "1 O at 1.00 Å, facing 1 N at 1.68 Å (O–H···N 159°)", "H2, H4, H5, H6, H7, H8, H11 and H12": "1 C at 1.08 to 1.09 Å", "H3": "1 O at 0.99 Å, facing 1 O at 1.69 Å (O–H···O 169°)", "H9 and H10": "1 O at 0.98 Å, facing 1 Cl at 2.15 to 2.21 Å (O–H···Cl 170 to 173°)", "Cl1": "1 Cu at 2.27 Å", "Cl2": "1 H at 2.15 Å (bonded to another atom) and 1 Cu at 2.48 Å"}, "lowest_mixture_of_other_formulas": [{"formula": "NH4Cl", "space_group": "P-43m", "share_of_atoms": 0.387, "formation_energy_eV_per_atom": -0.706, "structure_is_from": "the Materials Project"}, {"formula": "C", "share_of_atoms": 0.298}, {"formula": "NH4HCO3", "space_group": "Pccn", "share_of_atoms": 0.161, "formation_energy_eV_per_atom": -0.965, "structure_is_from": "the Materials Project"}, {"formula": "NH4CH2O2N", "space_group": "Ibam", "share_of_atoms": 0.089, "formation_energy_eV_per_atom": -0.731, "structure_is_from": "the Materials Project"}, {"formula": "N2", "space_group": "P4_2/mnm", "share_of_atoms": 0.032, "formation_energy_eV_per_atom": -0.047, "structure_is_from": "the Materials Project"}, {"formula": "Cu", "share_of_atoms": 0.032}], "energy_above_that_mixture_meV_per_atom": 263}, "structure": {"cell": {"a": 7.881, "b": 8.044, "c": 11.317, "alpha": 73.57, "beta": 74.69, "gamma": 72.18}, "sites": [["Cu", "2i", 0.171, 0.2886, 0.2651], ["C", "2i", 0.0847, 0.1605, 0.697], ["C", "2i", 0.1353, 0.2335, 0.7762], ["C", "2i", 0.2011, 0.3496, 0.5227], ["C", "2i", 0.2219, 0.3716, 0.7231], ["C", "2i", 0.2592, 0.4301, 0.5938], ["C", "2i", 0.2606, 0.5554, 0.0301], ["C", "2i", 0.3116, 0.5881, 0.2127], ["C", "2i", 0.3173, 0.7093, 0.9626], ["C", "2i", 0.3717, 0.7419, 0.1519], ["C", "2i", 0.3745, 0.8031, 0.0238], ["O", "2i", 0.0198, 0.1445, 0.3908], ["O", "2i", 0.3401, 0.8032, 0.5664], ["N", "2i", 0.1152, 0.219, 0.5729], ["N", "2i", 0.221, 0.4057, 0.3905], ["N", "2i", 0.2584, 0.495, 0.1526], ["N", "2i", 0.2978, 0.5323, 0.3414], ["H", "2i", 0.0395, 0.1538, 0.4724], ["H", "2i", 0.0162, 0.0529, 0.7341], ["H", "2i", 0.1134, 0.8282, 0.6042], ["H", "2i", 0.1064, 0.1837, 0.8771], ["H", "2i", 0.213, 0.4786, -0.0129], ["H", "2i", 0.2612, 0.4336, 0.7818], ["H", "2i", 0.3275, 0.5363, 0.5497], ["H", "2i", 0.3154, 0.7549, 0.8633], ["H", "2i", 0.366, 0.8743, 0.4809], ["H", "2i", 0.3964, 0.8489, 0.6139], ["H", "2i", 0.4084, 0.8129, 0.2061], ["H", "2i", 0.4191, 0.9225, -0.0283], ["Cl", "2i", 0.0938, 0.2157, 0.1105], ["Cl", "2i", 0.4528, 0.0521, 0.3006]], "relaxed_in": "r²SCAN+rVV10", "before_relaxation": {"source": "a measured one from the Crystallography Open Database", "space_group": "P-1", "cell": {"a": 8.072, "b": 8.279, "c": 11.327, "alpha": 76.2, "beta": 73.13, "gamma": 74.2}, "sites": [["Cu", "2i", 0.1643, 0.2896, 0.276], ["C", "2i", 0.0992, 0.1535, 0.711], ["C", "2i", 0.1508, 0.2232, 0.7899], ["C", "2i", 0.1986, 0.3471, 0.5423], ["C", "2i", 0.2272, 0.3614, 0.7407], ["C", "2i", 0.2556, 0.4249, 0.6138], ["C", "2i", 0.2572, 0.5556, 0.0518], ["C", "2i", 0.2993, 0.5863, 0.2362], ["C", "2i", 0.3136, 0.7039, 0.9909], ["C", "2i", 0.357, 0.7355, 0.182], ["C", "2i", 0.3638, 0.7944, 0.0555], ["O", "2i", 0.0153, 0.1522, 0.4025], ["O", "2i", 0.3396, 0.8189, 0.5503], ["N", "2i", 0.1204, 0.216, 0.5882], ["N", "2i", 0.2143, 0.4047, 0.4101], ["N", "2i", 0.2512, 0.4959, 0.1729], ["N", "2i", 0.2859, 0.53, 0.3658], ["H", "2i", 0.028, 0.162, 0.47], ["H", "2i", 0.0478, 0.0595, 0.7442], ["H", "2i", 0.091, 0.838, 0.591], ["H", "2i", 0.1342, 0.1775, 0.8748], ["H", "2i", 0.2222, 0.4955, 0.007], ["H", "2i", 0.2598, 0.4124, 0.7928], ["H", "2i", 0.3108, 0.5161, 0.5781], ["H", "2i", 0.3174, 0.7419, 0.9061], ["H", "2i", 0.36, 0.873, 0.481], ["H", "2i", 0.387, 0.838, 0.6], ["H", "2i", 0.3902, 0.7946, 0.2285], ["H", "2i", 0.4021, 0.8943, 0.0154], ["Cl", "2i", 0.0655, 0.2392, 0.1253], ["Cl", "2i", 0.4462, 0.0823, 0.2887]]}}, "measured": ["Measured at an unlisted temperature: a = 8.072 Å, b = 8.279 Å, c = 11.327 Å, α = 76.20°, β = 73.13° and γ = 74.20° (Acta Crystallographica C, 2004; COD 2014584). The relaxed volume is 6.4% smaller. In the measured cell, the relaxed fractional coordinates put the farthest atom 0.49 Å from its measured place."], "notes_on_the_results": {"notes": ["DFT reaches this structure both by itself and after a learned potential has taken the relaxation's first steps. No distortion of lower symmetry was looked for, except any that an order of spins or orbitals brings, so the crystal may be unstable against one.", "The lowest orders that were compared lie within 1 meV per magnetic atom of each other, so in this method the crystal would order only below about 10 K, if at all, unless other pairs of spins couple more strongly.", "Its volume ends 6% smaller than in the measured structure from which it began. The calculation leaves out thermal and zero-point expansion.", "The strongest bonds, judged by their lengths, form separate CuC₁₀ON₄H₁₀Cl₂ and H₂O groups, and the shortest contact between those is O–H at 1.69 Å. Between atoms other than H it is O–O at 2.67 Å.", "The magnetic order is undecided, since the lowest states are too close to rank with confidence.", "The band gap is indirect, from the zone-boundary point k = (0, 0.5, 0.5) to the zone-boundary point k = (0, 0, 0.5). The least direct gap lies at a point near k = (−0.17, 0.27, 0.43). Here k is in the reciprocal axes of the conventional cell."]}, "run_times": {"relaxation_and_ground_state": ["The learned potential PET-MAD, first guess at the structure, which DFT may not use (62 atoms): 67 s on 4 vCPUs (AMD EPYC).", "r²SCAN+rVV10 single point, 26 runs: from 5 s (62 atoms, 12 k-points, light settings) to 22 s (124 atoms, 9 k-points, spin-polarised, light settings) on 16 vCPUs, summing to 6.0 min.", "r²SCAN+rVV10 relaxation, 5 runs (62 atoms, spin-polarised): from 14 s (18 k-points, 2 steps) to 2.0 min (75 k-points, 2 steps) on 16 vCPUs, summing to 5.2 min.", "r²SCAN+rVV10 single point with band energies, 2 runs (62 atoms, 75 k-points, spin-polarised): 2.3 min (bands at 60 k-points) and 5.8 min (bands at 96 k-points) on 16 vCPUs.", "Together these used 5.3 vCPU-hours."]}}